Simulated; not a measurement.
{"formula": "FeCo7", "space_group": "P4/mmm", "property": "electric field gradients and quadrupole couplings", "method": {"name": "r²SCAN", "program": "dft", "known_error": "In our tests on 74 crystals, none a known magnet or with a U, 83 quadrupole couplings lay typically 10% from the measured ones, but small ones can be far off, and in four salts with nearly degenerate d orbitals Fe's Mössbauer splittings were mostly 1.6 to 3 times too large."}, "notes": ["The gradients are for atoms at rest. Vzz is the tensor's principal value of largest size. A coupling is the size of eQVzz/h, for the isotope's tabulated quadrupole moment Q (Stone, IAEA, INDC(NDS)-0833, 2021). A site's number counts its element's sites in the structure's order.", "The gradients are those of the magnetic state, whose order, uneven filling of the orbitals or slight distortion can give a site a gradient or an asymmetry that the structure's symmetry forbids. Where it makes a site's atoms differ, the largest is given. An NQR line leaves out the hyperfine field of that order, which would split it.", "The remaining notes are on the crystal's structure and ground state.", "r²SCAN puts the magnetic metals Cr, Fe and Co too low in energy beside many of their compounds, so one that has been made can seem unstable, most of all where that element is among its competing phases.", "r²SCAN can give a metal moments that are too large, or that the real one lacks, and can choose the wrong order."], "caution": "Some of these results are doubtful; see the notes after them.", "values": {"sites": {"Fe": {"Vzz_1e21_V_per_m2": 0.01}, "Co1": {"Vzz_1e21_V_per_m2": 0.41, "asymmetry": 0.0, "Vzz_axis": "along c", "isotope": "59Co", "quadrupole_coupling_size_MHz": 4.13, "highest_NQR_line_MHz": 0.884}, "Co2": {"Vzz_1e21_V_per_m2": 1.74, "asymmetry": 0.0, "Vzz_axis": "along c", "isotope": "59Co", "quadrupole_coupling_size_MHz": 17.6, "highest_NQR_line_MHz": 3.78}, "Co3": {"Vzz_1e21_V_per_m2": 0.48, "asymmetry": 0.0, "Vzz_axis": "along c", "isotope": "59Co", "quadrupole_coupling_size_MHz": 4.84, "highest_NQR_line_MHz": 1.04}, "Co4": {"Vzz_1e21_V_per_m2": 1.48, "asymmetry": 0.27, "Vzz_axis": "at right angles to c", "isotope": "59Co", "quadrupole_coupling_size_MHz": 15.1, "highest_NQR_line_MHz": 3.21}}}, "structure": {"cell": {"a": 3.517, "c": 7.081}, "sites": [["Fe", "1a", 0, 0, 0], ["Co", "1b", 0, 0, 0.5], ["Co", "1c", 0.5, 0.5, 0], ["Co", "1d", 0.5, 0.5, 0.5], ["Co", "4i", 0, 0.5, 0.2549]], "relaxed_in": "r²SCAN", "starting_structure": "a calculated one from the Alexandria database"}, "ground_state": {"method": "r²SCAN", "program": "dft", "energy_above_hull_meV_per_atom": 48, "magnetic_order": "ferromagnetic"}, "notes_on_the_results": {"notes": ["By Löwdin's projections, Co2's d orbitals hold 7.77 electrons, and dxy + dx²−y² − (dxz + dyz)/2 − dz² is +0.07, with z along the axis of Vzz; Co3's d orbitals hold 7.77 electrons, and dxy + dx²−y² − (dxz + dyz)/2 − dz² is +0.02, with z along the axis of Vzz; Co4's d orbitals hold 7.77 electrons, and dxy + dx²−y² − (dxz + dyz)/2 − dz² is +0.05, with z along the axis of Vzz. These counts move charge from anions to cations, so they compare only between sites with like neighbours, and to about 0.03 electron. A positive imbalance makes Vzz more positive, but uneven p orbitals, which aren't counted, often outweigh it.", "At Fe, a coarser mesh of k-points may change the gradient by up to a quarter, or by 0.04 × 10²¹ V/m² where it is small.", "At Fe the asymmetry comes out as 0.00. Only Vzz is given as a value, and it shows only that the gradient is near zero, since in a metal so small a one may be mostly the k-mesh's noise."]}, "run_times": {"this_property": ["r²SCAN single point with electric field gradients, 2 runs (8 atoms, spin-polarised): 66 s (2,028 k-points) and 2.6 min (4,536 k-points) on 16 vCPUs (Intel Xeon).", "r²SCAN single point (8 atoms, 980 k-points, spin-polarised): 2.5 min on 4 vCPUs (Intel Xeon).", "Together these used 70 vCPU-minutes."]}}